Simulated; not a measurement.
{"formula": "EuBS3O12", "space_group": "C2/c", "property": "band gap and magnetic moments under pressure", "method": {"name": "r²SCAN, from cells of slightly less and more volume with the shape and atoms relaxed, at 0 K", "program": "dft", "known_error": "In our tests of r²SCAN on nine mostly stiff crystals without moments, the gap's dE/d ln V was on average 1.0 eV from the measured one and its dE/dP 7 meV per GPa, though a soft crystal's error per GPa can be many times that, and those tests say nothing of a magnet's slopes."}, "notes": ["The remaining notes are on the crystal's structure and ground state.", "r²SCAN puts Eu's filled 4f levels too high, which narrows the gap of a compound of divalent Eu or closes it, and its volume can be 5% too small. It also binds trivalent Eu too weakly, by about 0.6 eV for each Eu atom beyond its usual error, in our test against measurement.", "Beside the open 4f shell of trivalent Ce, Eu or Yb, the gap in r²SCAN usually opens at the 4f levels, and was 4 to 8 times too narrow in our tests on five oxides.", "r²SCAN can choose the wrong magnetic order, or give one to a crystal that really has none."], "caution": "The crystal's structure or ground state is in some doubt; see the notes after the results.", "values": {"gap_slope_with_pressure_meV_per_GPa": 62.8, "gap_slope_with_log_volume_eV": -3.04, "least_direct_gap_slope_with_log_volume_eV": -3.03, "log_moment_slope_with_log_volume": 0.19, "hydrostatic_bulk_modulus_GPa": 48.4}, "structure": {"cell": {"a": 13.626, "b": 11.512, "c": 11.149, "beta": 93.5}, "sites": [["Eu", "8f", 0.1871, 0.0493, 0.1559], ["B", "8f", -0.0006, 0.3302, 0.9716], ["S", "8f", 0.0775, 0.1506, 0.4194], ["S", "8f", 0.1275, 0.4862, 0.0769], ["S", "8f", 0.1375, 0.2017, 0.8623], ["O", "8f", 0.0213, 0.1208, 0.1261], ["O", "8f", 0.0338, 0.2489, 0.8836], ["O", "8f", 0.0417, 0.4316, 0.5961], ["O", "8f", 0.0776, 0.2778, 0.4624], ["O", "8f", 0.0795, 0.3673, 0.0604], ["O", "8f", 0.111, 0.0795, 0.5215], ["O", "8f", 0.1202, 0.1089, 0.7753], ["O", "8f", 0.1493, 0.1512, 0.328], ["O", "8f", 0.1766, 0.4821, 0.4708], ["O", "8f", 0.1812, 0.16, 0.9769], ["O", "8f", 0.186, 0.4796, 0.1881], ["O", "8f", 0.1938, 0.2973, 0.8152]], "relaxed_in": "r²SCAN", "starting_structure": "a measured one from the Crystallography Open Database"}, "ground_state": {"method": "r²SCAN", "program": "dft", "energy_above_hull_meV_per_atom": 0, "band_gap_eV": 0.29, "magnetic_order": "ferromagnetic", "kind_of_order_is_decided_in_this_method": false}, "notes_on_the_results": {"notes": ["With 1% less and more volume (steps of 0.01 in ln V), and the shape and atoms relaxed, in the same magnetic order, the pressure changes by +0.50 and −0.47 GPa, which is a bulk modulus of 48.4 GPa. Each 1% of volume changes a by 0.44%, b by 0.24% and c by 0.30%, and the angles too.", "The r²SCAN gap changes by +30 meV when squeezed and by −30 meV when stretched, so dE/d ln V is −3.04 eV and dE/dP is 62.8 meV per GPa.", "The least direct gap changes by +29 meV when squeezed and by −32 meV when stretched, so its dE/d ln V is −3.03 eV and its dE/dP is 62.6 meV per GPa.", "The integral of the spin density's size, which is 0.37 μB per atom, changes by −0.18% when squeezed and by +0.19% when stretched, so d ln m/d ln V is 0.19. The net moment doesn't change.", "The remaining notes are on the crystal's structure and ground state.", "Its Eu has a moment of about 6 μB, which marks it as trivalent, or nearly so. The real trivalent ion has no moment in its ground state, since its orbital moment, which is left out here, cancels its spin. r²SCAN also puts its one empty majority-spin 4f level at or just above the Fermi level, which closes any real gap or makes it far too narrow.", "The magnetic order is undecided, since the lowest states are too close to rank with confidence."]}, "run_times": {"this_property": ["r²SCAN relaxation in a fixed cell, 9 runs (68 atoms, 50 k-points, spin-polarised): from 98 s (5 steps) to 6.2 min (6 steps) on 16 vCPUs, summing to 36 min.", "r²SCAN single point with band energies, 3 runs (68 atoms, 50 k-points, spin-polarised): from 2.9 min to 4.5 min (both of those: bands at 80 k-points) on 16 vCPUs (Intel Xeon), summing to 10 min.", "Together these used 12 vCPU-hours."]}}